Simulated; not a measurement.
{"formula": "Ru2AuGa3", "space_group": "P4/mmm", "property": "Mössbauer parameters", "of": {"nucleus": "99Ru"}, "method": {"name": "r²SCAN", "program": "dft", "known_error": "In our tests its isomer shifts missed 11 measured ones by 0.06 mm/s on average, of a range of 1.9."}, "notes": ["The parameters are for atoms at rest. Velocities are for the γ ray of 89.4 keV. The coupling is eQVzz, for the excited level's tabulated quadrupole moment Q of +231 mb (Stone, IAEA, INDC(NDS)-0833, 2021).", "The isomer shift is against Ru metal, from the density at the nucleus by a straight line that is fitted to the measured shifts of 11 sites. Four of those are complex ions, which we calculated in salts of our own choice. We haven't compared this nucleus's calculated couplings with measured ones.", "Spin–orbit coupling is left out, which can move the gradients at and beside Au. In our tests it moved some heavy elements' by next to nothing, and Bi's in Bi₂Se₃ by over half."], "caution": "Some of these results are doubtful; see the notes after them.", "structure": {"cell": {"a": 3.111, "c": 8.934}, "sites": [["Ru", "2g", 0, 0, 0.3322], ["Au", "1a", 0, 0, 0], ["Ga", "1d", 0.5, 0.5, 0.5], ["Ga", "2h", 0.5, 0.5, 0.1906]], "relaxed_in": "r²SCAN", "starting_structure": "a calculated one from the Alexandria database"}, "values": {"sites": {"Ru": {"isomer_shift_mm_per_s": -0.66, "quadrupole_coupling_mm_per_s": 0.04, "Vzz_1e21_V_per_m2": 0.58, "asymmetry": 0, "Vzz_axis": "along c"}}}, "ground_state": {"method": "r²SCAN", "program": "dft", "energy_above_hull_meV_per_atom": 58, "magnetic_order": "none"}, "notes_on_the_results": {"notes": ["At Ru, a coarser mesh of k-points changes the quadrupole coupling by 0.01 mm/s.", "By Löwdin's projections, Ru's d orbitals hold 7.59 electrons, and dxy + dx²−y² − (dxz + dyz)/2 − dz² is −0.04, with z along the axis of Vzz. These counts move charge from anions to cations, so they compare only between sites with like neighbours, and to about 0.03 electron. A positive imbalance makes Vzz more positive, but uneven p orbitals, which aren't counted, often outweigh it."]}, "run_times": {"this_property": ["r²SCAN single point with electric field gradients (6 atoms, 4,732 k-points): 11 s on 16 vCPUs (AMD EPYC).", "r²SCAN single point with electric field gradients (6 atoms, 2,000 k-points): 21 s on 4 vCPUs (AMD EPYC).", "r²SCAN single point (6 atoms, 968 k-points): 17 s on 4 vCPUs (AMD EPYC).", "Together these used 5.5 vCPU-minutes."]}}